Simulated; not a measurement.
{"formula": "TiCoPd", "space_group": "C2/m", "property": "magnetocrystalline anisotropy and orbital moments", "method": {"name": "r²SCAN with spin–orbit coupling, in the projected form, by second variation, summed by tetrahedra", "program": "dft", "known_error": "On 20 ferromagnetic metals in our tests, given their measured structures and orders, it had the measured easy direction for 16 and the anisotropy constant within a factor of two for 10, but another order can reverse its sign. r²SCAN has no unique form for spins that can tilt. On 60 random magnets with small cells, in the DFT code but with smearing, older PAW data and coarser k-meshes, the spin–orbit part in its multicollinear form, which we trust less, differed from the projected form's by a median of 21%, and had the other sign for 6. In the projected form, second variation came within 10% of self-consistent runs for 56 of the 58 of those that had both."}, "notes": ["The anisotropy is for 0 K, and includes the dipolar energy. We haven't tested the orbital moments against measurements.", "The remaining notes are on the crystal's structure and ground state.", "r²SCAN puts the magnetic metals Cr, Fe and Co too low in energy beside many of their compounds, so one that has been made can seem unstable, most of all where that element is among its competing phases.", "r²SCAN can give a metal moments that are too large, or that the real one lacks, and can choose the wrong order."], "values": {"anisotropy_constant_MJ_per_m3": 0.17, "anisotropy_energy_meV_per_magnetic_atom": 0.044, "easy_axis": "[0.21 0 1]", "hard_axis": "[1 0 0.09]", "direction_is_clear_of_the_k_point_error": true, "orbital_moments_μB": {"spins along [0.21 0 1]": {"Ti": -0.007, "Co": 0.056, "Pd": 0.003}, "spins along b": {"Ti": -0.009, "Co": 0.06, "Pd": 0.006}}}, "structure": {"cell": {"a": 9.137, "b": 3.004, "c": 6.483, "beta": 110.48}, "sites": [["Ti", "4i", 0.0172, 0, 0.2419], ["Co", "4i", 0.3397, 0, 0.9539], ["Pd", "4i", 0.3329, 0, 0.389]], "relaxed_in": "r²SCAN", "starting_structure": "a calculated one from the Alexandria database"}, "ground_state": {"method": "r²SCAN", "program": "dft", "energy_above_hull_meV_per_atom": 51, "magnetic_order": "antiferromagnetic"}, "notes_on_the_results": {"notes": ["In the calculated order, spins are parallel out to 4.90 Å, and opposed in all of the Co–Co pairs at 5.73 Å and in none at 6.01 Å. The real crystal's pattern can be another.", "Spin–orbit coupling is added to the collinear state by second variation. In r²SCAN the spin moments within atomic spheres are Ti ±0.28, Co ±1.65 μB.", "The easiest direction is [0.21 0 1]. Spins along b cost 0.044 meV per magnetic atom more, and along [1 0 0.09], the hardest, 0.157. The barrier between the first two is K = 0.168 MJ/m³, to within about 0.017 from the k-points and how they are summed.", "In meV per magnetic atom, the energy along b less that along [0.21 0 1] is made of +0.089 from spin–orbit coupling in second variation with smearing, −0.008 from removing the smearing and −0.036 from the dipolar fields between the atoms (without a sample's shape). Half the change in each element's spin–orbit energy is Ti −0.004, Co +0.023, Pd +0.070. That splits what two elements cause together equally between them, and would add up to the first part if second order were exact.", "Orbital moments are means over a site's atoms, projected on orthogonalised (Löwdin) atomic orbitals, in second variation, and positive where parallel to the atom's spin.", "The dipolar part is summed over the spin density of the run without spin–orbit coupling. It leaves out each atom's field on itself, taking an atom to be all the points that lie nearest to it. With touching spheres as the atoms, it would be −0.035 meV per magnetic atom, in place of −0.036.", "In its projected form, r²SCAN sees the spin density only along the direction that is being tested, so a tilt of the spins away from that direction has no exchange field.", "The finest k-mesh has 2,304 points. The directions' energies are summed on it by tetrahedra, which have no smearing but converge more slowly with the k-mesh. The density, the spin and orbital moments and the elements' shares have a Gaussian smearing of 0.1 eV. The PAW data and the cutoff, of 561 eV, are the defaults of the DFT code."]}, "run_times": {"this_property": ["r²SCAN single point (12 atoms, 288 k-points, spin-polarised): 29 s on 8 vCPUs (Intel Xeon).", "NumPy and SciPy, dipolar sum over the spin density: 4 s on 8 vCPUs (Intel Xeon).", "r²SCAN single point with force-theorem magnetic anisotropy, continued from the converged state (12 atoms, 288 k-points, 2,304-point k-mesh for the non-self-consistent bands, spin-polarised): 7.3 min on 8 vCPUs (Intel Xeon).", "Together these used 63 vCPU-minutes."]}}